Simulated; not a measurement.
{"formula": "Pd5SnTe2", "space_group": "I4/mmm", "property": "band gap", "method": {"name": "HSE06, without phonons or spin–orbit coupling, but for the values that name the coupling", "program": "dft", "known_error": "In our tests HSE06 closed several narrow gaps, of up to 0.3 eV, and an optical one of 0.75 eV. A zero can also be false where the real crystal has a lower symmetry."}, "notes": ["The calculation keeps the crystal's symmetry, so it could miss a gap that needs orbitals or charges to order, or atoms to pair."], "structure": {"cell": {"a": 4.011, "c": 19.665}, "sites": [["Pd", "2a", 0, 0, 0], ["Pd", "8g", 0, 0.5, 0.1002], ["Sn", "2b", 0, 0, 0.5], ["Te", "4e", 0, 0, 0.1878]], "relaxed_in": "r²SCAN+rVV10", "starting_structure": "a calculated one from the Alexandria database"}, "values": {"band_gap_eV": 0.0, "band_gap_with_spin_orbit_eV": 0.0}, "ground_state": {"method": "r²SCAN+rVV10", "program": "dft", "energy_above_hull_meV_per_atom": 0, "band_gap_eV": 0.0, "band_gap_with_spin_orbit_eV": 0.0, "magnetic_order": "none"}, "notes_on_the_results": {"notes": ["When HSE06 is made self-consistent with spin–orbit coupling, there is still no gap."]}, "run_times": {"this_property": ["HSE06 single point with band energies (8 atoms, 147 k-points, bands at 10 k-points): 2.1 min on 16 vCPUs (AMD EPYC).", "HSE06 single point (8 atoms, 147 k-points): 28 s on 16 vCPUs (AMD EPYC).", "r²SCAN+SOC single point with band energies (8 atoms, 243 k-points, with a search for the band edges over many further k-points): 12 s on 16 vCPUs (AMD EPYC).", "HSE06+SOC single point with band energies (8 atoms, 147 k-points, bands at 3 k-points): 2.3 min on 32 vCPUs (AMD EPYC).", "r²SCAN single point, 2 runs (8 atoms): 6 s (64 k-points) and 14 s (576 k-points) on 4 vCPUs (AMD EPYC).", "r²SCAN single point with band energies (8 atoms, 288 k-points, bands at 157 k-points): 9 s on 16 vCPUs (AMD EPYC).", "Together these used 2.0 vCPU-hours."]}}